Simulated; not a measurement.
{"formula": "Au2IBr", "space_group": "P2/c", "property": "electric field gradients and quadrupole couplings", "method": {"name": "r²SCAN+rVV10", "program": "dft", "known_error": "These runs use's own PAW data, which differ from the ground state's."}, "notes": ["The gradients are for atoms at rest. Vzz is the tensor's principal value of largest size. A coupling is the size of eQVzz/h, for the isotope's tabulated quadrupole moment Q (Stone, IAEA, INDC(NDS)-0833, 2021). A site's number counts its element's sites in the structure's order.", "Spin–orbit coupling is left out, which can move the gradients at and beside Au and I. In our tests it moved some heavy elements' by next to nothing, and Bi's in Bi₂Se₃ by over half.", "The remaining notes are on the crystal's structure and ground state.", "In our tests on compounds of Rh, Ir, Pd, Pt or Au with oxygen or a halogen, the gap in r²SCAN+rVV10 was typically 30 to 50% narrower than HSE06's, which may itself be too wide."], "values": {"sites": {"Au1": {"Vzz_1e21_V_per_m2": -27.4, "asymmetry": 0.43, "Vzz_axis": "along its bonds to Br and I", "isotope": "197Au", "quadrupole_coupling_size_MHz": 363, "highest_NQR_line_MHz": 187}, "Au2": {"Vzz_1e21_V_per_m2": -30.4, "asymmetry": 0.43, "Vzz_axis": "along its bonds to Br and I", "isotope": "197Au", "quadrupole_coupling_size_MHz": 402, "highest_NQR_line_MHz": 207}, "I": {"Vzz_1e21_V_per_m2": -57.4, "asymmetry": 0.51, "isotope": "127I", "quadrupole_coupling_size_MHz": 955, "highest_NQR_line_MHz": 274}, "Br": {"Vzz_1e21_V_per_m2": -36.9, "asymmetry": 0.66, "isotope": "79Br", "quadrupole_coupling_size_MHz": 275, "highest_NQR_line_MHz": 147}}}, "structure": {"cell": {"a": 7.177, "b": 4.967, "c": 13.676, "beta": 95.64}, "sites": [["Au", "4g", 0.0218, 0.162, 0.3587], ["Au", "4g", 0.2614, 0.1914, 0.9945], ["I", "4g", 0.3121, 0.4648, 0.3592], ["Br", "4g", 0.2606, 0.1204, 0.6361]], "relaxed_in": "r²SCAN+rVV10", "starting_structure": "a calculated one from the Alexandria database"}, "ground_state": {"method": "r²SCAN+rVV10", "program": "dft", "energy_above_hull_meV_per_atom": 35, "magnetic_order": "none"}, "notes_on_the_results": {"notes": ["By Löwdin's projections in the DFT code, Au1's d orbitals hold 9.77 electrons, and dxy + dx²−y² − (dxz + dyz)/2 − dz² is +0.17, with z along the axis of Vzz; Au2's d orbitals hold 9.78 electrons, and dxy + dx²−y² − (dxz + dyz)/2 − dz² is +0.16, with z along the axis of Vzz. These counts move charge from anions to cations, so they compare only between sites with like neighbours, and to about 0.03 electron. A positive imbalance makes Vzz more positive, but uneven p orbitals, which aren't counted, often outweigh it.", "The gradient at Au1 and Au2 is less sure than the known error says. Those of linear gold(I) were 11 to 38% too small, and those of square-planar gold(III) up to 1.9 mm/s off, most of all where the measured one is near zero."]}, "run_times": {"this_property": ["r²SCAN+rVV10 single point with electric field gradients (16 atoms, 80 k-points): 88 s on 4 vCPUs (Intel Xeon).", "r²SCAN+rVV10 single point (16 atoms, 80 k-points): 51 s on 16 vCPUs (Intel Xeon).", "Together these used 19 vCPU-minutes."]}}